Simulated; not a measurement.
{"material": "amorphous Zr₀.₆Hf₀.₄O₂ on SiGe", "family": "amorphous insulators on silicon, germanium and other cubic channels", "design": {"channel": "SiGe", "host": "Zr", "guest": "Hf", "share": 0.4, "nitrogen": 0}, "what": "one cell of amorphous Zr₀.₆Hf₀.₄O₂", "formula": "Hf13Zr20O66", "method": "Quenched from the melt with the learned potential PET-MAD, which also gave the vibrations, and relaxed with its cell in r²SCAN (our DFT code). The gap with vibrations is from one snapshot, so its difference from the gap at rest is noisy. A gap is at Γ. It passes over one filled level for every 20 anions, and up to as many empty ones that are spread over fewer than ten atoms. The optical permittivity is from r²SCAN in VASP.", "check_against_measurements": {"summary": "This method failed its check, against internal photoemission from one group on 12 channels and photoemission from seven groups on silicon. Between channels, a change in the insulator's conduction edge over the channel's valence edge was 0.68 eV off (root mean square), where 0.5 was allowed and predicting no change gives 0.70. A change of insulator was 0.69 eV off for electrons, against 0.64, and 0.87 for holes, against 0.92. Without silica, both were about twice as far off as predicting no change. Against internal photoemission, the conduction edges of insulators other than silica lay 0.5 eV too low on silicon, on average, and 0.5 eV too high on germanium. Barriers for holes were 0.7 eV too high on average, and Al₂O₃'s and HfO₂'s on silicon 0.9 to 2.3 eV too high. Nine of the alloy channels weren't compared, SiGe among them. The channel's gap, which the barrier for electrons subtracts, is unchecked, as are the density, the permittivity and the bonds.", "properties": {}}, "caveats": ["By our own rule, a cell is partly crystallised if its cations' strongest Bragg peak is over half a perfect crystal's. Glassy ones have 0.15 to 0.4 of it, and some lie between.", "The hybrid's gaps of these glasses can miss those of real films by about 2 eV either way. Silica's is 9.9 eV against a measured 8.9 (Afanas'ev and Stesmans, 2000)."], "quench_ps": 13.8, "partly_crystallised": false, "density_g_cm3": 6.91, "optical_permittivity_zz": 4.49, "gap_ev": {"r2scan": 4.264, "hse06": 5.354, "dielectric_dependent_pbe0": 5.862, "dielectric_dependent_pbe0_with_vibrations": 5.554}, "cations": {"Hf": {"anions_around": 6.077, "median_bond_angstrom": 2.095}, "Zr": {"anions_around": 6.9, "median_bond_angstrom": 2.148}}, "largest_force_left_ev_angstrom": 0.017, "structure_from_learned_potential": {"lattice_angstrom": [[10.819, 0.0, 0.0], [0.0, 10.819, 0.0], [0.0, 0.0, 10.819]], "sites_fractional": [["O", 0.1772, 0.4454, 0.7803], ["Hf", 0.0794, 0.2851, 0.1594], ["Zr", 0.7322, 0.9756, 0.9208], ["Hf", 0.4798, 0.3282, 0.572], ["O", 0.0997, 0.9467, 0.7308], ["O", 0.4214, 0.457, 0.8904], ["O", 0.6326, 0.9151, 0.5658], ["Hf", 0.3049, 0.6249, 0.0961], ["Hf", 0.1013, 0.6009, 0.7258], ["Zr", 0.4215, 0.8591, 0.285], ["O", 0.884, 0.8173, 0.5685], ["O", 0.9992, 0.3846, 0.3179], ["Zr", 0.3504, 0.1477, 0.1025], ["Zr", 0.5141, 0.6039, 0.8081], ["O", 0.5327, 0.9806, 0.942], ["O", 0.7384, 0.6622, 0.4989], ["O", 0.2913, 0.0778, 0.9278], ["O", 0.4809, 0.2612, 0.1913], ["Zr", 0.0969, 0.5419, 0.3891], ["O", 0.7502, 0.8869, 0.0978], ["Zr", 0.7101, 0.782, 0.6674], ["Hf", 0.2921, 0.3185, 0.8615], ["O", 0.9321, 0.1423, 0.7608], ["O", 0.2466, 0.2317, 0.2526], ["O", 0.4603, 0.2284, 0.9563], ["O", 0.2375, 0.7064, 0.6643], ["O", 0.8415, 0.0901, 0.5167], ["O", 0.5834, 0.1922, 0.4592], ["O", 0.375, 0.9291, 0.7651], ["Zr", 0.3442, 0.3969, 0.2969], ["O", 0.6186, 0.5683, 0.9741], ["O", 0.0997, 0.9709, 0.489], ["Zr", 0.8869, 0.028, 0.1621], ["O", 0.6377, 0.339, 0.6554], ["O", 0.9187, 0.4101, 0.8013], ["O", 0.1698, 0.8718, 0.962], ["O", 0.311, 0.8199, 0.4603], ["Zr", 0.4732, 0.0907, 0.8034], ["O", 0.7049, 0.3676, 0.9035], ["O", 0.663, 0.7849, 0.8861], ["O", 0.1936, 0.4808, 0.2207], ["O", 0.3982, 0.2467, 0.7205], ["Zr", 0.9405, 0.9863, 0.6338], ["O", 0.3737, 0.9661, 0.1207], ["O", 0.1424, 0.6295, 0.0156], ["O", 0.3252, 0.2934, 0.4602], ["Hf", 0.0149, 0.7625, 0.0091], ["O", 0.5108, 0.7277, 0.666], ["O", 0.8069, 0.9213, 0.7531], ["Hf", 0.3616, 0.8831, 0.9528], ["O", 0.7201, 0.6527, 0.2463], ["O", 0.7866, 0.1126, 0.0362], ["Zr", 0.7684, 0.2675, 0.7547], ["O", 0.4842, 0.7547, 0.1323], ["O", 0.9387, 0.9333, 0.9593], ["O", 0.0653, 0.7266, 0.4336], ["O", 0.7035, 0.5959, 0.7451], ["O", 0.0087, 0.1461, 0.2882], ["O", 0.2829, 0.5383, 0.4295], ["Hf", 0.679, 0.0243, 0.4318], ["O", 0.9494, 0.3874, 0.0762], ["O", 0.3214, 0.0662, 0.562], ["O", 0.3807, 0.6976, 0.9252], ["O", 0.2313, 0.2962, 0.0349], ["O", 0.6563, 0.1145, 0.7887], ["Zr", 0.8095, 0.5358, 0.8832], ["Zr", 0.2491, 0.9117, 0.6206], ["Zr", 0.5506, 0.3884, 0.0221], ["Zr", 0.215, 0.1381, 0.4296], ["O", 0.9512, 0.6141, 0.2853], ["Hf", 0.1415, 0.8615, 0.3288], ["O", 0.8715, 0.3164, 0.5952], ["O", 0.0531, 0.5048, 0.5755], ["Hf", 0.6368, 0.5709, 0.3833], ["O", 0.5193, 0.4216, 0.3932], ["Hf", 0.661, 0.7308, 0.0721], ["O", 0.7659, 0.4082, 0.3693], ["Hf", 0.3822, 0.6571, 0.5395], ["O", 0.4281, 0.4918, 0.1472], ["O", 0.2558, 0.7469, 0.227], ["Zr", 0.0405, 0.3152, 0.6873], ["O", 0.2673, 0.9969, 0.3107], ["O", 0.7692, 0.1608, 0.2932], ["O", 0.1498, 0.2092, 0.7961], ["O", 0.8138, 0.9202, 0.3335], ["O", 0.4425, 0.5037, 0.6383], ["O", 0.496, 0.6891, 0.3899], ["Zr", 0.9018, 0.2495, 0.4241], ["O", 0.0117, 0.8584, 0.1928], ["O", 0.8502, 0.634, 0.0462], ["O", 0.9672, 0.6709, 0.8341], ["Zr", 0.8688, 0.7556, 0.3894], ["Zr", 0.8555, 0.4841, 0.1952], ["Hf", 0.6326, 0.2836, 0.3004], ["O", 0.681, 0.405, 0.1574], ["O", 0.0748, 0.2294, 0.5206], ["O", 0.047, 0.1256, 0.0632], ["O", 0.5523, 0.975, 0.3087], ["Zr", 0.0906, 0.0482, 0.8975]]}, "structure_after_r2scan": {"lattice_angstrom": [[10.869, -0.057, 0.221], [-0.057, 10.863, 0.101], [0.221, 0.101, 10.59]], "sites_fractional": [["O", 0.2056, 0.4223, 0.7825], ["Hf", 0.0736, 0.2824, 0.1604], ["Zr", 0.7144, 0.982, 0.9169], ["Hf", 0.4762, 0.3318, 0.5766], ["O", 0.0848, 0.9505, 0.7327], ["O", 0.4371, 0.4398, 0.8766], ["O", 0.6131, 0.9413, 0.5961], ["Hf", 0.2983, 0.6135, 0.0856], ["Hf", 0.1129, 0.5811, 0.7758], ["Zr", 0.4314, 0.8454, 0.2776], ["O", 0.8816, 0.8478, 0.5636], ["O", 0.006, 0.3867, 0.3277], ["Zr", 0.3472, 0.1389, 0.1234], ["Zr", 0.519, 0.6008, 0.807], ["O", 0.5251, 0.9602, 0.8792], ["O", 0.7415, 0.6876, 0.5009], ["O", 0.2778, 0.0731, 0.9555], ["O", 0.4705, 0.2578, 0.2141], ["Zr", 0.095, 0.5448, 0.4046], ["O", 0.7329, 0.8872, 0.1003], ["Zr", 0.7166, 0.7909, 0.6758], ["Hf", 0.3092, 0.2867, 0.8667], ["O", 0.9321, 0.1627, 0.7665], ["O", 0.2335, 0.2429, 0.2665], ["O", 0.4589, 0.2254, 0.9795], ["O", 0.2309, 0.7021, 0.6703], ["O", 0.814, 0.1148, 0.5391], ["O", 0.5665, 0.1863, 0.4709], ["O", 0.3413, 0.9244, 0.7584], ["Zr", 0.341, 0.4018, 0.299], ["O", 0.6249, 0.5642, 0.97], ["O", 0.1028, 0.9705, 0.4805], ["Zr", 0.8712, 0.0303, 0.158], ["O", 0.6442, 0.3584, 0.6294], ["O", 0.9638, 0.4492, 0.808], ["O", 0.1644, 0.869, 0.964], ["O", 0.3054, 0.8159, 0.4441], ["Zr", 0.4898, 0.0414, 0.7068], ["O", 0.7218, 0.3714, 0.8861], ["O", 0.6802, 0.7821, 0.8841], ["O", 0.1964, 0.4972, 0.2187], ["O", 0.4188, 0.2169, 0.718], ["Zr", 0.9428, 0.0149, 0.6308], ["O", 0.4158, 0.9637, 0.1112], ["O", 0.1488, 0.6194, 0.971], ["O", 0.3178, 0.2958, 0.475], ["Hf", 0.0092, 0.7674, 0.0013], ["O", 0.5151, 0.7306, 0.667], ["O", 0.8092, 0.9394, 0.7547], ["Hf", 0.3595, 0.8894, 0.9476], ["O", 0.7079, 0.6305, 0.2472], ["O", 0.7666, 0.1129, 0.037], ["Zr", 0.76, 0.2669, 0.7339], ["O", 0.4938, 0.7337, 0.14], ["O", 0.9336, 0.9325, 0.9712], ["O", 0.0707, 0.7333, 0.4317], ["O", 0.7131, 0.6024, 0.7364], ["O", 0.9899, 0.15, 0.2883], ["O", 0.2866, 0.5441, 0.4267], ["Hf", 0.6739, 0.0302, 0.4346], ["O", 0.9529, 0.3925, 0.0825], ["O", 0.3296, 0.0443, 0.555], ["O", 0.3896, 0.6995, 0.9238], ["O", 0.227, 0.2884, 0.0402], ["O", 0.6512, 0.1228, 0.7767], ["Zr", 0.8167, 0.5443, 0.8765], ["Zr", 0.2252, 0.8937, 0.6172], ["Zr", 0.5571, 0.379, 0.0173], ["Zr", 0.2195, 0.1369, 0.4375], ["O", 0.9363, 0.6074, 0.3119], ["Hf", 0.1496, 0.8648, 0.3152], ["O", 0.8885, 0.3396, 0.5984], ["O", 0.0808, 0.4998, 0.5879], ["Hf", 0.6423, 0.5708, 0.409], ["O", 0.5161, 0.4254, 0.3926], ["Hf", 0.6664, 0.721, 0.0752], ["O", 0.7616, 0.4073, 0.3749], ["Hf", 0.3778, 0.6577, 0.5433], ["O", 0.4235, 0.4827, 0.1332], ["O", 0.2567, 0.7576, 0.1973], ["Zr", 0.0541, 0.3166, 0.6935], ["O", 0.2644, 0.013, 0.2849], ["O", 0.7568, 0.1628, 0.3019], ["O", 0.1635, 0.1935, 0.7887], ["O", 0.8059, 0.9319, 0.3347], ["O", 0.4464, 0.5096, 0.634], ["O", 0.5035, 0.6891, 0.3978], ["Zr", 0.8966, 0.2562, 0.4273], ["O", 0.0001, 0.8491, 0.207], ["O", 0.8541, 0.6326, 0.0507], ["O", 0.9643, 0.6902, 0.8327], ["Zr", 0.8814, 0.7727, 0.3897], ["Zr", 0.8528, 0.4858, 0.2023], ["Hf", 0.6248, 0.2876, 0.3051], ["O", 0.6883, 0.3883, 0.1506], ["O", 0.0636, 0.2005, 0.5328], ["O", 0.0273, 0.1293, 0.061], ["O", 0.546, 0.9666, 0.3284], ["Zr", 0.0939, 0.0474, 0.9034]]}, "run_times": ["r²SCAN and HSE06 on the channel's crystal in our DFT code (8 atoms): 40 s on 16 vCPUs (AMD EPYC).", "melt, quench and vibrations of the glass with PET-MAD, 6 runs (99 atoms): 1,718 to 1,877 s each on 4 vCPUs (AMD EPYC).", "r²SCAN relaxation of the glass in our DFT code, 6 runs (99 atoms): 141 to 843 s each on 16 vCPUs (AMD EPYC, Intel Xeon).", "levels of the glass in our DFT code, once with HSE06 and twice with dielectric-dependent PBE0, 6 runs (99 atoms): 269 to 452 s each on 16 vCPUs (AMD EPYC).", "melt and quench of the insulator on the channel with PET-MAD, 10 runs (224 atoms): 960 to 1,468 s each on 16 vCPUs (AMD EPYC).", "r²SCAN relaxation of the stack in our DFT code, 10 runs (224 atoms): 193 to 533 s each on 16 vCPUs (AMD EPYC, Intel Xeon)."]}